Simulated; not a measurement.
{"material": "amorphous SiO₂/largely crystalline HfO₂ with an oxide layer of 50% Bi and 50% La", "family": "dipole layers between amorphous silica and largely crystalline hafnia", "design": {"dopant": "La", "codopant": "Bi", "share": 50}, "added_cations_1e14_per_cm2": {"Bi": 3.63, "La": 3.63}, "method": "Learned potentials made this structure. NEP89 quenched the two films, and PET-MAD relaxed them, and then, with every mass set to 25 u, melted the middle of the stack at 5000 K, held it at 3200 K for 4.5 ps, cooled it to 1400 K in 9 ps and then to 100 K, and relaxed it. r²SCAN at 500 eV (PAW, Γ point, dipole correction) then relaxed it for up to 12 steps, towards 0.12 eV/Å. Atoms tagged 0 stayed where the potentials put them, and those tagged 2 moved as one body. The undoped stacks' and crystalline oxides' values were calculated beforehand in the DFT code, with the same PAW files. A threshold shift is the vacuum step of a blank, which is the same stack with a layer of HfO₂, less this stack's.", "check_against_measurements": "This method missed its check: for six elements, differences between mean shifts were 0.32 V off, where 0.25 was allowed and predicting no change gives 0.44. That supports a large change's direction, and not its size. The other quantities are unchecked. No measured shift was compared for Bi.", "limits": "There is no silicon channel, gate metal or fixed charge, and the layer was put at the interface by hand. The potentials have no explicit long-range electrostatics. PET-MAD's energies favour large dipoles more than r²SCAN's do, so it probably exaggerates differences between layers. The slab's free faces can set its gap. The melt's height is fixed by an assumed volume for each oxide, which the added thickness mostly repeats.", "note": "This is one small glass. Its step scatters from glass to glass by 0.6 to 1.2 V, depending on the layer, so only the mean of many is a prediction. A state's shares are as the DFT code divides it among the atoms, and another division would give other shares.", "zero_of_the_shifts": "The blank only adds HfO₂ to HfO₂, which should shift nothing, yet its vacuum step lies 0.26 ± 0.05 V from that of the stack with no layer, for an unknown cause. So the zero of these shifts is unsure by about that much, and those from the blank were mostly more negative than the measured ones.", "threshold_shift_of_all_cells_V": {"mean": -0.727, "standard_error": 0.077, "cells": 128, "mean_from_the_stack_with_no_layer": -0.463}, "r2SCAN": {"vacuum_step_hafnia_less_silica_eV": 0.572, "slab_gap_eV": 3.504, "highest_filled_state_shares": {"Si": 0.0, "O": 0.96, "Hf": 0.04, "Bi": 0.0, "La": 0.0}, "lowest_empty_state_shares": {"Si": 0.05, "O": 0.52, "Hf": 0.05, "Bi": 0.35, "La": 0.02}, "threshold_shift_V": -1.977, "largest_force_left_eV_per_angstrom": 0.086, "dopants": {"Bi": {"effective_coordination_number": 3.22, "oxygen_bond_angstrom": 2.128, "share_of_its_oxygens_on_Si": 0.08, "share_of_its_oxygens_on_Hf": 0.75}, "La": {"effective_coordination_number": 6.11, "oxygen_bond_angstrom": 2.468, "share_of_its_oxygens_on_Si": 0.12, "share_of_its_oxygens_on_Hf": 0.83}}, "Si_O_Si_bridges": 47, "oxygens_on_one_Si": 2, "O_O_bonds": 0}, "structure_from_the_learned_potentials": {"cell_angstrom": [10.5, 10.5, 29.0], "elements": "Si O Si O O Si Si O Si O O O O Si O Si O O O O Si O Si O O Si Si Si O O O O Si O O Si O O O Si O O O Si O Si O O O O O O O Si Si O O O O O O O Si Si Si O Si O O Si O O O Hf O O O Hf Hf O Hf O O O O O O O O O O Hf O O O Hf O O O Hf O O O O O Hf O O O Hf O Hf O Hf Hf O Hf O O O O O Hf Hf O Hf Hf O O O Hf O Hf Hf O O Hf O O O Hf O Hf Hf O O O Bi O O O O Bi La La O O Bi O La La O Bi O", "tags": "00001100011011111111101000011110101011010100110101001100111000000000110012211121221212212221111111212211222122122122121112221111221221122122211111111111111111111111", "positions_angstrom": [[4.75, 7.036, 8.399], [2.42, 5.132, 5.653], [0.911, 1.338, 5.918], [9.968, 1.146, 5.149], [8.217, 0.626, 11.778], [7.237, 5.56, 9.077], [4.015, 5.354, 6.031], [6.361, 6.863, 8.609], [9.177, 10.267, 5.582], [10.256, 7.899, 9.66], [5.566, 0.729, 11.631], [8.077, 5.046, 7.752], [1.74, 3.546, 12.492], [4.198, 0.667, 10.759], [6.168, 4.654, 9.938], [0.23, 8.007, 11.229], [2.696, 4.268, 10.15], [10.127, 6.651, 11.882], [4.52, 0.791, 9.178], [2.078, 8.902, 9.09], [1.607, 4.778, 9.097], [4.184, 5.686, 7.64], [2.966, 8.447, 10.362], [8.884, 2.545, 7.864], [4.571, 6.675, 5.243], [6.017, 2.934, 6.006], [1.333, 4.062, 6.247], [6.947, 1.426, 11.161], [1.849, 7.851, 11.404], [6.634, 5.327, 12.635], [3.594, 9.716, 11.122], [9.097, 10.41, 7.222], [0.192, 3.001, 12.636], [2.568, 8.235, 5.262], [3.154, 1.808, 11.202], [8.727, 3.839, 6.891], [10.232, 9.465, 11.743], [7.014, 1.294, 9.539], [7.56, 3.459, 5.801], [9.687, 5.344, 10.97], [10.188, 4.301, 6.254], [6.958, 2.938, 11.707], [1.618, 2.688, 5.412], [0.97, 7.788, 8.615], [1.696, 6.348, 8.712], [9.732, 0.437, 11.21], [4.386, 8.223, 7.339], [0.169, 1.61, 11.784], [6.209, 0.022, 7.258], [9.774, 0.603, 9.616], [0.701, 8.116, 7.08], [10.209, 9.089, 5.062], [0.158, 4.701, 9.839], [3.024, 3.412, 11.478], [6.171, 10.5, 5.628], [0.667, 1.459, 7.518], [8.354, 5.835, 10.228], [4.482, 3.948, 11.899], [4.109, 7.406, 9.863], [5.818, 1.536, 5.167], [7.659, 10.104, 5.052], [1.819, 3.884, 7.768], [4.148, 8.184, 5.716], [5.887, 1.155, 8.368], [1.2, 8.951, 5.776], [4.926, 4.071, 5.614], [9.696, 1.158, 8.108], [5.078, 9.391, 5.127], [9.602, 4.145, 12.079], [6.033, 4.303, 11.552], [1.77, 10.483, 5.788], [5.759, 2.565, 7.577], [1.689, 9.538, 17.967], [4.336, 2.526, 23.524], [0.336, 9.53, 21.935], [6.676, 2.511, 14.93], [4.057, 4.431, 19.397], [5.85, 0.281, 18.919], [7.002, 7.776, 22.421], [7.737, 6.681, 14.959], [4.339, 6.025, 23.522], [3.193, 0.777, 23.945], [9.761, 0.382, 19.251], [5.635, 7.774, 23.893], [4.67, 1.848, 19.368], [0.338, 6.028, 21.935], [5.586, 9.529, 21.937], [9.406, 1.9, 17.038], [0.383, 4.276, 23.89], [8.112, 2.526, 22.132], [8.114, 6.026, 22.13], [4.076, 5.411, 15.915], [5.535, 4.193, 16.897], [7.086, 7.793, 20.322], [3.257, 2.787, 17.263], [8.062, 6.252, 19.266], [3.941, 0.776, 14.81], [3.784, 6.888, 17.396], [8.442, 4.276, 23.943], [8.562, 9.376, 19.97], [5.584, 2.527, 21.936], [3.194, 7.777, 23.944], [4.028, 3.821, 14.708], [6.709, 4.853, 19.922], [0.333, 2.525, 21.932], [9.588, 2.525, 23.52], [3.192, 4.277, 23.948], [6.572, 6.873, 17.927], [5.634, 4.275, 23.892], [9.591, 9.525, 23.523], [7.208, 0.395, 20.366], [9.587, 6.025, 23.52], [0.386, 0.777, 23.892], [0.613, 5.944, 19.758], [1.751, 4.276, 22.419], [2.864, 9.527, 22.133], [2.721, 2.777, 19.297], [5.587, 6.026, 21.936], [4.834, 6.979, 14.878], [2.0, 7.631, 20.257], [1.659, 4.303, 20.31], [8.445, 0.778, 23.947], [4.338, 9.526, 23.522], [7.001, 0.776, 22.422], [0.894, 2.459, 18.39], [0.172, 0.164, 17.318], [7.752, 7.945, 16.702], [6.675, 9.089, 15.262], [2.862, 2.527, 22.134], [2.865, 6.025, 22.133], [5.755, 3.513, 18.765], [5.634, 0.778, 23.894], [1.751, 0.776, 22.418], [2.529, 9.526, 19.707], [9.928, 4.931, 15.651], [8.113, 9.527, 22.139], [1.753, 7.776, 22.419], [2.176, 0.891, 20.248], [8.444, 7.774, 23.947], [0.385, 7.778, 23.891], [7.0, 4.276, 22.419], [9.454, 4.619, 19.44], [4.737, 2.351, 15.768], [9.406, 2.506, 19.017], [2.155, 5.413, 15.498], [1.171, 0.876, 15.735], [9.615, 7.538, 19.917], [2.168, 0.006, 14.123], [4.412, 9.343, 19.121], [10.149, 2.725, 14.096], [7.447, 2.402, 18.735], [9.401, 9.444, 16.428], [0.526, 6.674, 16.179], [7.71, 0.715, 15.788], [4.698, 6.637, 19.649], [9.077, 6.756, 17.532], [7.45, 9.492, 18.199], [6.418, 7.575, 13.649], [2.478, 8.708, 15.092], [1.103, 3.32, 16.09], [8.125, 4.314, 14.424], [1.167, 5.729, 17.924], [4.165, 8.696, 16.343], [5.757, 0.927, 17.026]]}, "structure_after_r2SCAN": {"cell_angstrom": [10.5, 10.5, 29.0], "elements": "Si O Si O O Si Si O Si O O O O Si O Si O O O O Si O Si O O Si Si Si O O O O Si O O Si O O O Si O O O Si O Si O O O O O O O Si Si O O O O O O O Si Si Si O Si O O Si O O O Hf O O O Hf Hf O Hf O O O O O O O O O O Hf O O O Hf O O O Hf O O O O O Hf O O O Hf O Hf O Hf Hf O Hf O O O O O Hf Hf O Hf Hf O O O Hf O Hf Hf O O Hf O O O Hf O Hf Hf O O O Bi O O O O Bi La La O O Bi O La La O Bi O", "tags": "00001100011011111111101000011110101011010100110101001100111000000000110012211121221212212221111111212211222122122122121112221111221221122122211111111111111111111111", "positions_angstrom": [[4.75, 7.036, 8.399], [2.42, 5.132, 5.653], [0.911, 1.338, 5.918], [9.968, 1.146, 5.149], [8.251, 0.608, 11.741], [7.251, 5.565, 9.088], [4.015, 5.354, 6.031], [6.361, 6.863, 8.609], [9.177, 10.267, 5.582], [10.258, 7.903, 9.652], [5.596, 0.677, 11.59], [8.077, 5.046, 7.752], [1.777, 3.559, 12.467], [4.215, 0.671, 10.748], [6.198, 4.654, 9.944], [0.235, 7.994, 11.224], [2.728, 4.287, 10.133], [10.143, 6.636, 11.872], [4.52, 0.787, 9.158], [2.081, 8.903, 9.071], [1.62, 4.783, 9.102], [4.184, 5.686, 7.64], [2.964, 8.455, 10.35], [8.884, 2.545, 7.864], [4.571, 6.675, 5.243], [6.017, 2.934, 6.006], [1.333, 4.062, 6.247], [6.971, 1.394, 11.142], [1.855, 7.834, 11.376], [6.742, 5.284, 12.637], [3.574, 9.734, 11.097], [9.097, 10.41, 7.222], [0.246, 2.975, 12.626], [2.568, 8.235, 5.262], [3.214, 1.843, 11.187], [8.727, 3.839, 6.891], [10.252, 9.456, 11.735], [7.032, 1.276, 9.512], [7.56, 3.459, 5.801], [9.699, 5.321, 10.978], [10.188, 4.301, 6.254], [6.966, 2.904, 11.672], [1.618, 2.688, 5.412], [0.97, 7.788, 8.615], [1.696, 6.347, 8.686], [9.769, 0.432, 11.198], [4.386, 8.223, 7.339], [0.223, 1.605, 11.734], [6.209, 0.022, 7.258], [9.794, 0.583, 9.598], [0.701, 8.116, 7.08], [10.209, 9.089, 5.062], [0.169, 4.7, 9.828], [3.072, 3.444, 11.473], [6.171, 10.5, 5.628], [0.667, 1.459, 7.518], [8.384, 5.842, 10.216], [4.52, 4.002, 11.878], [4.108, 7.413, 9.853], [5.818, 1.536, 5.167], [7.659, 10.104, 5.052], [1.819, 3.884, 7.768], [4.148, 8.184, 5.716], [5.887, 1.155, 8.368], [1.2, 8.951, 5.776], [4.926, 4.071, 5.614], [9.696, 1.158, 8.108], [5.078, 9.391, 5.127], [9.641, 4.108, 12.064], [6.088, 4.294, 11.567], [1.77, 10.483, 5.788], [5.759, 2.565, 7.577], [2.006, 9.418, 17.839], [4.609, 2.419, 23.443], [0.608, 9.423, 21.854], [6.869, 2.337, 14.935], [4.326, 4.322, 19.276], [6.023, 0.122, 18.932], [7.275, 7.669, 22.34], [7.937, 6.608, 14.922], [4.611, 5.918, 23.442], [3.466, 0.67, 23.864], [10.03, 0.24, 19.156], [5.908, 7.667, 23.812], [4.94, 1.753, 19.357], [0.611, 5.921, 21.854], [5.859, 9.422, 21.856], [9.745, 1.806, 16.977], [0.656, 4.169, 23.809], [8.385, 2.419, 22.051], [8.387, 5.919, 22.049], [4.271, 5.292, 15.865], [5.778, 4.084, 16.807], [7.338, 7.694, 20.245], [3.485, 2.68, 17.205], [8.309, 6.126, 19.228], [4.136, 0.666, 14.67], [3.966, 6.781, 17.325], [8.715, 4.169, 23.862], [8.807, 9.267, 19.906], [5.856, 2.42, 21.856], [3.467, 7.67, 23.864], [4.247, 3.707, 14.638], [6.98, 4.686, 19.86], [0.606, 2.418, 21.852], [9.86, 2.418, 23.439], [3.464, 4.17, 23.867], [6.804, 6.729, 17.891], [5.906, 4.168, 23.812], [9.863, 9.418, 23.442], [7.481, 0.325, 20.281], [9.86, 5.918, 23.439], [0.659, 0.67, 23.811], [0.864, 5.823, 19.688], [2.024, 4.169, 22.338], [3.137, 9.42, 22.052], [2.984, 2.672, 19.252], [5.859, 5.919, 21.855], [5.016, 6.887, 14.838], [2.241, 7.499, 20.171], [1.943, 4.214, 20.238], [8.717, 0.671, 23.867], [4.611, 9.419, 23.441], [7.274, 0.669, 22.341], [1.142, 2.367, 18.386], [0.451, 0.038, 17.237], [7.954, 7.831, 16.676], [6.865, 9.005, 15.271], [3.134, 2.42, 22.054], [3.138, 5.918, 22.052], [6.027, 3.383, 18.676], [5.907, 0.671, 23.814], [2.023, 0.668, 22.337], [2.728, 9.398, 19.644], [10.102, 4.852, 15.61], [8.386, 9.42, 22.058], [2.026, 7.669, 22.338], [2.433, 0.77, 20.168], [8.717, 7.666, 23.866], [0.658, 7.67, 23.81], [7.273, 4.169, 22.338], [9.701, 4.489, 19.388], [4.919, 2.212, 15.692], [9.666, 2.379, 18.972], [2.358, 5.304, 15.414], [1.419, 0.794, 15.65], [9.861, 7.436, 19.855], [2.35, -0.092, 14.021], [4.61, 9.181, 19.126], [10.233, 2.661, 14.08], [7.72, 2.258, 18.489], [9.645, 9.338, 16.403], [0.738, 6.563, 16.125], [7.884, 0.638, 16.011], [4.932, 6.509, 19.607], [9.308, 6.67, 17.495], [7.638, 9.402, 18.134], [6.603, 7.549, 13.655], [2.653, 8.596, 14.962], [1.273, 3.23, 16.08], [8.228, 4.226, 14.511], [1.383, 5.579, 17.843], [4.273, 8.608, 16.303], [5.807, 0.775, 17.04]]}, "run_times": ["melt and quench of 2 cells with the learned potential PET-MAD, 64 runs (164 atoms): 2,328 to 7,603 s each on 4 vCPUs (AMD EPYC, Intel Xeon).", "r²SCAN relaxation, 128 runs (164 atoms): 131 to 1,027 s each on 16 vCPUs (AMD EPYC, Intel Xeon).", "HSE06 single point, 4 runs (164 atoms): 417 to 1,067 s each on 16 vCPUs (AMD EPYC, Intel Xeon)."]}